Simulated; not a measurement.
{"formula": "Ni2Pt3Ag", "space_group": "P-3m1", "property": "orbital make-up of the electronic states", "method": {"name": "r²SCAN, with Löwdin's projections of the states", "program": "our DFT code", "known_error": "In our tests on 61 crystals, our DFT code and VASP agreed within 0.05 eV on a centre and 1 point on a share nine times in ten, but another choice of orbitals often changes a share by 10 to 60% of itself, and typically moves a centre by 0.1 eV, or by 0.3 for an early metal's d and 0.7 for a metal's p."}, "notes": ["Our DFT code projects the states on free atoms' orbitals, made orthogonal by Löwdin's method, and our own script averages over energy, so counts and shares are approximate.", "A shell's centre is the mean energy of the middle 80% of its filled states, over all its element's atoms, and its marks are the means around their 10% and 90% points. Its count includes its share of the bonds, so a formally empty shell has one too.", "Energies are from the Fermi level, and states are counted down to −12 eV. A shell may have gaps between its marks, so its centre is a mean and needn't be a level. Weight in a distant band can pull a mark far out, and the centre too.", "Densities of states are of both spins, and are converged to about 5%, except beside narrow peaks and in dips. Those at the Fermi level are averaged over about 0.1 eV, so beside a steep edge they take in its tail.", "The rest of the states lies in shells that aren't named, such as most elements' outer s, or in no orbital, as between the atoms. Most metals' empty p shells aren't projected on, so their neighbours' counts and shares take in part of that weight.", "These states are calculated without spin–orbit coupling, which would split Pt 5d.", "The remaining notes are on the crystal's structure and ground state.", "r²SCAN can give a metal moments that are too large, or that the real one lacks, and can choose the wrong order."], "structure": {"cell": {"a": 2.745, "c": 13.167}, "sites": [["Ni", "2d", "1/3", "2/3", 0.159], ["Pt", "1a", 0, 0, 0], ["Pt", "2d", "1/3", "2/3", 0.6855], ["Ag", "1b", 0, 0, 0.5]], "relaxed_in": "r²SCAN", "starting_structure": "a calculated one from the Open Quantum Materials Database"}, "values": {"filled_shells": {"Ni 3d": {"electrons_per_atom": 8.7, "centre_eV": -2.31, "lower_mark_eV": -4.5, "upper_mark_eV": -0.9}, "Pt 5d": {"electrons_per_atom": 9.0, "centre_eV": -3.59, "lower_mark_eV": -6.1, "upper_mark_eV": -1.1}, "Ag 4d": {"electrons_per_atom": 9.8, "centre_eV": -4.83, "lower_mark_eV": -6.5, "upper_mark_eV": -2.9}}, "states_at_the_fermi_level_per_eV_per_atom": 0.62, "mean_states_per_eV_per_atom_in_ranges_from_the_fermi_level": {"−1.5 to 0 eV": 1.15, "−0.3 to 0 eV": 0.56, "0 to 0.3 eV": 0.7, "0 to 1.5 eV": 0.55}, "shares_at_the_fermi_level_percent": {"Pt 5d": 46, "Ni 3d": 37, "Ag 4d": 2, "the rest": 16}, "states_at_the_fermi_level_per_eV_per_atom_of_its_element": {"Ni 3d": 0.68, "Pt 5d": 0.57, "Ag 4d": 0.06}}, "ground_state": {"method": "r²SCAN", "program": "our DFT code", "energy_above_hull_meV_per_atom": 23, "magnetic_order": "ferromagnetic"}, "notes_on_the_results": {"notes": ["Within 1.5 eV of the Fermi level the density of states, per eV and atom and averaged over about 0.1 eV, is highest (1.99) at −1.25 eV. Within 1.5 eV of the Fermi level it is lowest (0.31) at the upper end of that range."]}, "run_times": {"this_property": ["Our DFT code, r²SCAN single point with density of states (6 atoms, 675 k-points, 3,645-point k-mesh for the density of states, spin-polarised): 30 s on 16 vCPUs (AMD EPYC)."]}}